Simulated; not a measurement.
{"formula": "Ni4InSb12", "space_group": "Im-3", "property": "relaxed structure and formation energy", "method": {"name": "r²SCAN", "program": "dft", "known_error": "On compounds other than oxides and halides in our tests, it missed measured formation enthalpies by 0.06 eV per atom and volumes by 1.6% on average. Its competing phases and elements may have used any of our builds. Put on one zero, their energies agreed within 0.13 meV per atom in nine of ten, but about one magnetic run in fifty ended in another state."}, "notes": ["A learned potential took the relaxation's first steps, and DFT finished it. No distortion of lower symmetry was looked for, except any that an order of spins or orbitals brings, so the crystal may be unstable against one.", "The values with spin–orbit coupling rest on a further run, with no atom moved. All the others leave it out.", "The hull is built from a list of measured and predicted phases of these elements, in the same method. Most of those were relaxed by a learned potential and then loosely by DFT, which in a few left the potential's cell as it was.", "In our tests the cohesive energies of 22 transition metals missed by 0.4 eV per atom on average, and a compound carries its elements' errors in proportion.", "The states at the Fermi level are averaged over about 0.1 eV.", "Our list of phases has no other structure of this formula, so none was compared."], "values": {"formation_energy_eV_per_atom": -0.104, "energy_above_hull_meV_per_atom": 62, "cohesive_energy_eV_per_atom": 3.14, "band_gap_eV": 0.0, "states_at_fermi_level_per_eV_per_atom": 0.54, "unenhanced_sommerfeld_coefficient_mJ_per_K2_per_mol_of_atoms": 1.26, "density_g_per_cm3": 7.59, "volume_Å3_per_atom": 23.31, "magnetic_order": "none", "formation_energy_with_spin_orbit_eV_per_atom": -0.1, "band_gap_with_spin_orbit_eV": 0.0, "states_at_fermi_level_with_spin_orbit_per_eV_per_atom": 0.54, "dimensions_of_bonding": 3, "is_polar": false, "nearest_neighbours_Å": {"Ni–Sb": 2.59, "In–Sb": 3.45}, "neighbours": {"Ni": "6 Sb at 2.59 Å [octahedron, angles 85 to 95°]", "In": "12 Sb at 3.45 Å [distorted icosahedron]", "Sb": "2 Ni at 2.59 Å (126° apart), 2 Sb at 2.94 and 3.01 Å and 1 In at 3.45 Å"}, "lowest_mixture_of_other_formulas": [{"formula": "NiSb2", "space_group": "Pnnm", "share_of_atoms": 0.706, "formation_energy_eV_per_atom": -0.193, "structure_is_from": "the Materials Project"}, {"formula": "Sb", "share_of_atoms": 0.176}, {"formula": "InSb", "space_group": "F-43m", "share_of_atoms": 0.118, "formation_energy_eV_per_atom": -0.249, "structure_is_from": "the Materials Project"}], "energy_above_that_mixture_meV_per_atom": 62}, "structure": {"cell": {"a": 9.254}, "sites": [["Ni", "8c", 0.25, 0.25, 0.25], ["In", "2a", 0, 0, 0], ["Sb", "24g", 0, 0.1591, 0.3375]], "relaxed_in": "r²SCAN", "before_relaxation": {"source": "a calculated one from the Alexandria database", "space_group": "Im-3", "cell": {"a": 9.309}, "sites": [["Ni", "8c", 0.25, 0.25, 0.25], ["In", "2a", 0, 0, 0], ["Sb", "24g", 0, 0.1596, 0.3363]]}}, "notes_on_the_results": {"notes": ["The formation energy is relative to ferromagnetic fcc Ni, tetragonal In and rhombohedral Sb.", "The relaxed crystal is itself among the listed phases, one from Alexandria.", "No lower state came from starting with parallel or opposed spins."]}, "run_times": {"relaxation_and_ground_state": ["The learned potential PET-OMat, first guess at the structure, which DFT may not use (17 atoms): 12 s on 4 vCPUs (AMD EPYC).", "r²SCAN single point, 6 runs (17 atoms): from 17 s (5×5×5 k-mesh, light settings) to 42 s (5×5×5 k-mesh, spin-polarised, light settings) on 4 vCPUs (Intel Xeon), summing to 3.0 min.", "r²SCAN single point, 3 runs (spin-polarised, light settings): from 12 s (17 atoms, 5×5×5 k-mesh) to 21 s (34 atoms, 54 k-points) on 16 vCPUs (AMD EPYC), summing to 45 s.", "r²SCAN relaxation, 2 runs (17 atoms): 7 s (6×6×6 k-mesh, 3 steps) and 11 s (5×5×5 k-mesh, 5 steps) on 16 vCPUs (AMD EPYC).", "r²SCAN single point with band energies (17 atoms, 5×5×5 k-mesh, bands at 35 k-points): 15 s on 16 vCPUs (Intel Xeon).", "r²SCAN single point with density of states (17 atoms, 4×4×4 k-mesh, 8×8×8 k-mesh for the density of states): 7 s on 16 vCPUs (AMD EPYC).", "r²SCAN+SOC single point with density of states (17 atoms, 4×4×4 k-mesh, 8×8×8 k-mesh for the density of states): 27 s on 16 vCPUs (Intel Xeon).", "Together these used 43 vCPU-minutes."]}}